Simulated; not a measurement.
{"formula": "ZrCoAl", "space_group": "Pnma", "property": "optical response and colour of a metal", "method": {"name": "r²SCAN", "program": "dft", "known_error": "In our tests on 21 metals, its reflectance near 633 nm missed the measured one by 4 percentage points in the median, but by 19 to 28 in copper, TiN and AuAl₂, and in an earlier test by 38 in VN."}, "notes": ["The spectrum is that of independent particles, without local fields or spin–orbit coupling. The free electrons' damping isn't calculated, but taken as 0.1 eV. The transitions between bands are smeared by 0.1 eV, and their lifetimes, which would smooth peaks and dips, are left out.", "A reflectance is a flat surface's at normal incidence, and the colour is that of its mirror reflection in daylight. They and ε are means over polarisations. The film is free-standing and has that mean ε, and the sunlight is AM1.5G. The sphere is far smaller than the wavelength, and a value for a range is a mean over photon energy.", "The lowest plasmon is taken as the first energy at which ε₁ rises through zero with an ε₂ under 2, or under 5 if that zero is sharp. The strongest peak of energy loss can lie far higher. Over 8 eV ε₁ often grazes zero, so the plasmon can be many eV wide, and another zero could have counted. Its energy hasn't been tested against measurement.", "The remaining notes are on the crystal's structure and ground state.", "r²SCAN puts the magnetic metals Cr, Fe and Co too low in energy beside many of their compounds, so one that has been made can seem unstable, most of all where that element is among its competing phases."], "structure": {"cell": {"a": 6.229, "b": 4.078, "c": 7.368}, "sites": [["Zr", "4c", 0.029, 0.25, 0.1759], ["Co", "4c", 0.2478, 0.25, 0.8847], ["Al", "4c", 0.1393, 0.25, 0.5606]], "relaxed_in": "r²SCAN", "starting_structure": "a calculated one from the Open Quantum Materials Database"}, "values": {"unscreened_plasma_energy_of_free_electrons_eV": 3.16, "least_unscreened_plasma_energy_over_polarisations_eV": 2.56, "polarisation_of_plasmon_and_onset": "along b", "lowest_plasmon_eV": 17.12, "interband_onset_eV": null, "reflectance_percent": {"450 nm": 54, "550 nm": 57, "633 nm": 59, "650 nm": 59}, "permittivity_at_633_nm": {"ε1": -1.1, "ε2": 27}, "interband_ε2": {"0.5 eV": 54, "0.75 eV": 62, "1 eV": 42, "1.25 eV": 38, "1.5 eV": 33, "2 eV": 26, "3 eV": 16, "5 eV": 7.5}, "plasmonic_quality_−ε1/ε2_at_633_nm": 0.04, "colour_CIELAB": {"L*": 80, "a*": 1, "b*": 3, "C*": 3}, "sunlight_absorbed_by_an_opaque_piece_percent": 40, "daylight_through_a_10_nm_film_percent": 19, "width_of_hyperbolic_range_eV": 0.0, "absorption_of_a_small_sphere_in_water_um2_per_um3": {"400 to 700 nm": 14, "700 to 1350 nm": 4.0}, "mean_interband_ε2_from_800_to_2500_nm": 46}, "ground_state": {"method": "r²SCAN", "program": "dft", "energy_above_hull_meV_per_atom": 43, "magnetic_order": "none"}, "notes_on_the_results": {"notes": ["The free electrons' plasma energy is 3.16 eV (3.3 along a, 3.6 along b and 2.6 along c). The plasmon is given for light polarised along b, where the crystal conducts best. That polarisation's ε₁ first rises through zero at 0.50 eV, but with an ε₂ of 71 that is too damped to count as a plasmon. The lowest zero that is sharp, or has little loss, is the plasmon at 17.12 eV.", "For light polarised along b, the ε₂ of the transitions between bands is already over 1 at 0.3 eV, the lowest energy that is looked at, so no onset is given. A clear window, in which it stays under 1 just above the plasmon, is looked for only where the plasmon lies under 5 eV.", "At 633 nm, by axis, ε is −8.6 + 25i along a, −0.21 + 18i along b and 5.3 + 37i along c. Depending on the polarisation, it reflects 64% along a, 52% along b and 61% along c, a contrast of 12 points.", "The absorption of a small sphere of it in water has no strong, clear peak between 0.5 and 5 eV, but rises to 69 μm² per μm³ by 5 eV. The sphere's plasmon needs ε₁ near −3.5 and a small ε₂.", "From 0.61 eV to 2.23 eV, ε₁ is negative for one polarisation and positive for another, and that is the widest of several such stretches. But to count as hyperbolic it has to be larger in size than ε₂ in both, and no such range is 0.05 eV wide. Within that stretch it comes nearest at 0.90 eV, where ε is 2.3 + 69i along a, −17 + 38i along b and 16 + 35i along c.", "The remaining notes are on the crystal's structure and ground state.", "Another structure of this formula, one built by analogy with a form of ZrCoGa, in space group P-62m, lies 32 meV per atom below the crystal."]}, "run_times": {"this_property": ["r²SCAN single point with independent-particle optics (12 atoms, 320 k-points, 160-point k-mesh for the optics, 163 bands, k·p interpolation between the k-points): 92 s on 4 vCPUs (AMD EPYC)."]}}